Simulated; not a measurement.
{"formula": "Cu(HSeO3)2", "space_group": "P2_1/c", "property": "relaxed structure and formation energy", "method": {"name": "r²SCAN", "program": "dft", "known_error": "On layered and molecular crystals in our tests, it missed measured formation enthalpies by 0.09 eV per atom on average, and without dispersion forces made volumes 4% too large. Its competing phases and elements may have used any of our builds. Put on one zero, their energies agreed within 0.13 meV per atom in nine of ten, but about one magnetic run in fifty ended in another state."}, "notes": ["A learned potential took the relaxation's first steps, and DFT finished it. No distortion of lower symmetry was looked for, except any that an order of spins or orbitals brings, so the crystal may be unstable against one.", "The hull is built from a list of measured and predicted phases of these elements, in the same method. Most of those were relaxed by a learned potential and then loosely by DFT, which in a few left the potential's cell as it was.", "In our tests the cohesive energies of 22 transition metals missed by 0.4 eV per atom on average, and a compound carries its elements' errors in proportion.", "A label such as O1 counts that element's sites, in the structure's order.", "The formation energy is relative to fcc Cu, H₂ molecules, trigonal Se and O₂ molecules.", "Our list of phases has no other structure of this formula, so none was compared.", "r²SCAN binds monovalent Cu in oxides too weakly against divalent Cu and the metal, by about 0.1 eV for each Cu atom in our test against measurement. So it makes Cu₂O unstable against CuO and Cu, though the real one is stable.", "Its gap is called direct or indirect in the zone of the magnetic cell, which is twice as large as the crystal's primitive cell and folds its bands.", "r²SCAN can choose the wrong magnetic order, or give one to a crystal that really has none."], "caution": "Some of these results are doubtful; see the notes after them.", "structure": {"cell": {"a": 5.855, "b": 7.327, "c": 8.584, "beta": 131.21}, "sites": [["Cu", "2a", 0, 0, 0], ["H", "4e", 0.0722, 0.0961, 0.6662], ["Se", "4e", 0.3628, 0.6669, 0.2857], ["O", "4e", 0.0809, 0.7375, 0.0375], ["O", "4e", 0.1657, 0.0167, 0.7898], ["O", "4e", 0.4205, 0.0498, 0.2433]], "relaxed_in": "r²SCAN", "before_relaxation": {"source": "a calculated one from the Materials Project", "space_group": "P2_1/c", "cell": {"a": 5.844, "b": 7.423, "c": 8.506, "beta": 130.14}, "sites": [["Cu", "2a", 0, 0, 0], ["H", "4e", 0.0639, 0.0981, 0.6623], ["Se", "4e", 0.3615, 0.6649, 0.2841], ["O", "4e", 0.0846, 0.737, 0.0339], ["O", "4e", 0.1575, 0.0173, 0.7869], ["O", "4e", 0.4172, 0.0466, 0.2448]]}}, "values": {"formation_energy_eV_per_atom": -0.858, "energy_above_hull_meV_per_atom": 0, "cohesive_energy_eV_per_atom": 3.65, "band_gap_eV": 1.91, "gap_is_direct": false, "least_direct_gap_eV": 1.95, "density_g_per_cm3": 3.83, "volume_Å3_per_atom": 12.59, "magnetic_order": "antiferromagnetic", "kind_of_order_is_decided_in_this_method": true, "net_moment_μB_per_formula_unit": 0.0, "dimensions_of_bonding": 2, "is_polar": false, "nearest_neighbours_Å": {"H–O": 1.0, "Se–O": 1.68, "Cu–O": 1.94}, "neighbours": {"Cu": "6 O (2 at 1.94, 2 at 1.96 and 2 at 2.55 Å)", "H": "1 O at 1.00 Å, facing 1 O at 1.69 Å (O–H···O 178°)", "Se": "3 O (1 at 1.68, 1 at 1.70 and 1 at 1.79 Å) [SeO₃ trigonal pyramid]", "O1": "1 H at 1.69 Å (bonded to another atom), 1 Se at 1.70 Å and 1 Cu at 1.96 Å (Se–O–Cu 116°)", "O2": "1 H at 1.00 Å, 1 Se at 1.79 Å and 1 Cu at 2.55 Å (Se–O–Cu 122°)", "O3": "1 Se at 1.68 Å and 1 Cu at 1.94 Å (Se–O–Cu 119°)"}, "lowest_mixture_of_other_formulas": [{"formula": "Cu(HSeO3)2·2H2O", "space_group": "P2_1/c", "share_of_atoms": 0.515, "formation_energy_eV_per_atom": -0.92, "structure_is_from": "the Materials Project"}, {"formula": "CuSe2O5", "space_group": "C2/c", "share_of_atoms": 0.485, "formation_energy_eV_per_atom": -0.773, "structure_is_from": "the Materials Project"}], "energy_above_that_mixture_meV_per_atom": -9}, "notes_on_the_results": {"notes": ["Through its 6 O, Cu shares corners with 6 Se. Through its 3 O, Se shares corners with 3 Cu.", "The strongest bonds, judged by their lengths, form layers, and the shortest contact between those is Cu–O at 2.55 Å.", "The relaxed crystal is itself among the listed phases, one from the Materials Project, and the Materials Project or the COD lists a sample in its space group.", "Without a U, the gap in r²SCAN of a compound with moments on an open d shell can be several times too narrow."]}, "run_times": {"relaxation_and_ground_state": ["The learned potential PET-MAD, first guess at the structure, which DFT may not use (22 atoms): 21 s on 4 vCPUs (AMD EPYC).", "r²SCAN single point, 5 runs (22 atoms): from 12 s (36 k-points, light settings) to 20 s (36 k-points, spin-polarised) on 4 vCPUs (AMD EPYC), summing to 81 s.", "r²SCAN single point, 9 runs (spin-polarised, light settings): from 9 s (22 atoms, 36 k-points) to 19 s (44 atoms, 18 k-points) on 16 vCPUs (AMD EPYC), summing to 2.0 min.", "r²SCAN relaxation, 4 runs (spin-polarised): from 18 s (22 atoms, 36 k-points, 10 steps) to 39 s (44 atoms, 80 k-points, 3 steps) on 16 vCPUs (AMD EPYC), summing to 1.7 min.", "r²SCAN single point with band energies, 3 runs (44 atoms, 80 k-points, spin-polarised): from 36 s (bands at 15 k-points) to 51 s (bands at 55 k-points) on 16 vCPUs (AMD EPYC), summing to 2.3 min.", "Together these used 1.7 vCPU-hours."]}}